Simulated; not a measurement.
{"formula": "VNi6Cu2", "space_group": "P-62m", "property": "optical response and colour of a metal", "method": {"name": "r²SCAN", "program": "dft", "known_error": "In our tests on 21 metals, its reflectance near 633 nm missed the measured one by 4 percentage points in the median, but by 19 to 28 in copper, TiN and AuAl₂, and in an earlier test by 38 in VN."}, "notes": ["The spectrum is that of independent particles, without local fields or spin–orbit coupling. The free electrons' damping isn't calculated, but taken as 0.1 eV. The transitions between bands are smeared by 0.1 eV, and their lifetimes, which would smooth peaks and dips, are left out.", "A reflectance is a flat surface's at normal incidence, and the colour is that of its mirror reflection in daylight. They and ε are means over polarisations. The film is free-standing and has that mean ε, and the sunlight is AM1.5G. The sphere is far smaller than the wavelength, and a value for a range is a mean over photon energy.", "r²SCAN puts the filled d bands of Cu too high, so any transitions from them begin too low, in a true metal by some tenths of an eV.", "The lowest plasmon is taken as the first energy at which ε₁ rises through zero with an ε₂ under 2, or under 5 if that zero is sharp. The strongest peak of energy loss can lie far higher. Over 8 eV ε₁ often grazes zero, so the plasmon can be many eV wide, and another zero could have counted. Its energy hasn't been tested against measurement."], "values": {"unscreened_plasma_energy_of_free_electrons_eV": 3.99, "least_unscreened_plasma_energy_over_polarisations_eV": 2.19, "polarisation_of_plasmon_and_onset": "along c", "lowest_plasmon_eV": 11.01, "interband_onset_eV": null, "reflectance_percent": {"450 nm": 64, "550 nm": 65, "633 nm": 64, "650 nm": 65}, "permittivity_at_633_nm": {"ε1": -7.1, "ε2": 29}, "interband_ε2": {"0.5 eV": 84, "0.75 eV": 82, "1 eV": 57, "1.25 eV": 50, "1.5 eV": 39, "2 eV": 29, "3 eV": 15, "5 eV": 6.6}, "plasmonic_quality_−ε1/ε2_at_633_nm": 0.24, "colour_CIELAB": {"L*": 84, "a*": -1, "b*": 1, "C*": 1}, "sunlight_absorbed_by_an_opaque_piece_percent": 32, "daylight_through_a_10_nm_film_percent": 15, "width_of_hyperbolic_range_eV": 0.1, "absorption_of_a_small_sphere_in_water_um2_per_um3": {"400 to 700 nm": 12, "700 to 1350 nm": 3.4}, "mean_interband_ε2_from_800_to_2500_nm": 63}, "structure": {"cell": {"a": 6.814, "c": 2.452}, "sites": [["V", "1a", 0, 0, 0], ["Ni", "3f", 0.3489, 0, 0], ["Ni", "3g", 0.6946, 0, 0.5], ["Cu", "2d", "1/3", "2/3", 0.5]], "relaxed_in": "r²SCAN", "starting_structure": "a calculated one from the Alexandria database"}, "ground_state": {"method": "r²SCAN", "program": "dft", "energy_above_hull_meV_per_atom": 117, "magnetic_order": "none"}, "notes_on_the_results": {"notes": ["The free electrons' plasma energy is 3.99 eV (2.2 across c and 6.2 along c). The plasmon is given for light polarised along c, where the crystal conducts best. With the transitions between bands, the lowest plasmon lies at 11.01 eV, where that polarisation's ε₁ rises through zero and ε₂, with the free electrons' part, is 2.0.", "Up to 8 eV, the mean ε₂ of the transitions between bands has a local peak of 94 at 0.6 eV. For light polarised along c, the ε₂ of the transitions between bands is already over 1 at 0.3 eV, the lowest energy that is looked at, so no onset is given. A clear window, in which it stays under 1 just above the plasmon, is looked for only where the plasmon lies under 5 eV.", "The absorption of a small sphere of it in water has no strong, clear peak between 0.5 and 5 eV, but rises to 80 μm² per μm³ by 5 eV. The sphere's plasmon needs ε₁ near −3.5 and a small ε₂.", "From 0.35 eV to 0.45 eV the crystal is hyperbolic: ε₁ is negative for one polarisation and positive for another, and in both larger in size than ε₂. The loss matters least at 0.40 eV, where ε is 85 + 73i across c and −170 + 96i along c. Its lower end is set by the positive ε₁, and just beyond it ε is 65 + 66i across c. Its upper end is set by the positive ε₁, and just beyond it ε is 91 + 92i across c."]}, "run_times": {"this_property": ["r²SCAN single point with independent-particle optics (9 atoms, 882 k-points, 152 bands, k·p interpolation between the k-points): 2.7 min on 4 vCPUs (Intel Xeon)."]}}